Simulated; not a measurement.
{"formula": "Cs3ReO5", "space_group": "Cmcm", "property": "electric field gradients and quadrupole couplings", "method": {"name": "r²SCAN", "program": "dft", "known_error": "In our tests on 74 crystals, 83 quadrupole couplings of various elements lay typically 10% from the measured ones, and within 25% four times in five, though small ones can be far off."}, "notes": ["The gradients are for atoms at rest. Vzz is the tensor's principal value of largest size. A coupling is the size of eQVzz/h, for the isotope's tabulated quadrupole moment Q (Stone, IAEA, INDC(NDS)-0833, 2021). A site's number counts its element's sites in the structure's order. The gradients are calculated with harder PAW data than usual, which can change the gradients at elements other than Re by about a tenth.", "Spin–orbit coupling is left out, which can move the gradients at and beside Re. In our tests it moved some heavy elements' by next to nothing, and Bi's in Bi₂Se₃ by over half.", "The remaining notes are on the crystal's structure and ground state.", "The gap in r²SCAN is typically 20 to 30% too narrow, by our tests."], "caution": "Some of these results are doubtful; see the notes after them.", "structure": {"cell": {"a": 9.739, "b": 8.764, "c": 9.137}, "sites": [["Cs", "4c", 0, 0.1986, 0.25], ["Cs", "8e", 0.2684, 0, 0], ["Re", "4c", 0, 0.7442, 0.25], ["O", "4c", 0, 0.5395, 0.25], ["O", "8f", 0, 0.1587, 0.5772], ["O", "8g", 0.1901, 0.7498, 0.25]], "relaxed_in": "r²SCAN", "starting_structure": "a calculated one from the Materials Cloud three-dimensional crystals database, as copied in the data set Massive Atomic Diversity"}, "values": {"sites": {"Cs1": {"Vzz_1e21_V_per_m2": 4.61, "asymmetry": 0.06, "isotope": "133Cs", "quadrupole_coupling_size_MHz": 0.382, "highest_NQR_line_MHz": 0.082}, "Cs2": {"Vzz_1e21_V_per_m2": 2.35, "asymmetry": 0.49, "isotope": "133Cs", "quadrupole_coupling_size_MHz": 0.195, "highest_NQR_line_MHz": 0.041}, "Re": {"Vzz_1e21_V_per_m2": -42.1, "asymmetry": 0.24, "Vzz_axis": "along a (towards a neighbouring O)", "isotope": "187Re", "quadrupole_coupling_size_MHz": 1973, "highest_NQR_line_MHz": 585}, "O1": {"Vzz_1e21_V_per_m2": 5.45, "asymmetry": 0.93, "isotope": "17O", "quadrupole_coupling_size_MHz": 3.37, "highest_NQR_line_MHz": 0.902}, "O2": {"Vzz_1e21_V_per_m2": -5.91, "asymmetry": 0.81, "isotope": "17O", "quadrupole_coupling_size_MHz": 3.66, "highest_NQR_line_MHz": 0.998}, "O3": {"Vzz_1e21_V_per_m2": 1.56, "asymmetry": 0.61, "isotope": "17O", "quadrupole_coupling_size_MHz": 0.964, "highest_NQR_line_MHz": 0.272}}}, "ground_state": {"method": "r²SCAN", "program": "dft", "energy_above_hull_meV_per_atom": 0, "magnetic_order": "none"}, "notes_on_the_results": {"notes": ["By Löwdin's projections, Re's d orbitals hold 4.57 electrons, and dxy + dx²−y² − (dxz + dyz)/2 − dz² is +0.04, with z along the axis of Vzz. These counts move charge from anions to cations, so they compare only between sites with like neighbours, and to about 0.03 electron. A positive imbalance makes Vzz more positive, but uneven p orbitals, which aren't counted, often outweigh it.", "Where the asymmetry is near 1, Vzz's sign and axis say little."]}, "run_times": {"this_property": ["r²SCAN single point with electric field gradients (18 atoms, 108 k-points, 800 eV cutoff): 74 s on 4 vCPUs (AMD EPYC).", "r²SCAN single point (18 atoms, 108 k-points): 25 s on 4 vCPUs (AMD EPYC).", "Together these used 6.6 vCPU-minutes."]}}